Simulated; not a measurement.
{"material": "amorphous SiO₂/largely crystalline HfO₂ with an oxide layer of 75% Ga and 25% W", "family": "dipole layers between amorphous silica and largely crystalline hafnia", "design": {"dopant": "W", "codopant": "Ga", "share": 75}, "added_cations_1e14_per_cm2": {"Ga": 5.44, "W": 1.81}, "method": "Learned potentials made this structure. NEP89 quenched the two films, and PET-MAD relaxed them, and then, with every mass set to 25 u, melted the middle of the stack at 5000 K, held it at 3200 K for 4.5 ps, cooled it to 1400 K in 9 ps and then to 100 K, and relaxed it. r²SCAN at 500 eV (PAW, Γ point, dipole correction) then relaxed it for up to 12 steps, towards 0.12 eV/Å. Atoms tagged 0 stayed where the potentials put them, and those tagged 2 moved as one body. The undoped stacks' and crystalline oxides' values were calculated beforehand in the DFT code, with the same PAW files. A threshold shift is the vacuum step of a blank, which is the same stack with a layer of HfO₂, less this stack's.", "check_against_measurements": "This method missed its check: for six elements, differences between mean shifts were 0.32 V off, where 0.25 was allowed and predicting no change gives 0.44. That supports a large change's direction, and not its size. The other quantities are unchecked. No measured shift was compared for Ga. No measured shift was compared for W.", "limits": "There is no silicon channel, gate metal or fixed charge, and the layer was put at the interface by hand. The potentials have no explicit long-range electrostatics. PET-MAD's energies favour large dipoles more than r²SCAN's do, so it probably exaggerates differences between layers. The slab's free faces can set its gap. The melt's height is fixed by an assumed volume for each oxide, which the added thickness mostly repeats.", "note": "This is one small glass. Its step scatters from glass to glass by 0.6 to 1.2 V, depending on the layer, so only the mean of many is a prediction. A state's shares are as the DFT code divides it among the atoms, and another division would give other shares.", "zero_of_the_shifts": "The blank only adds HfO₂ to HfO₂, which should shift nothing, yet its vacuum step lies 0.26 ± 0.05 V from that of the stack with no layer, for an unknown cause. So the zero of these shifts is unsure by about that much, and those from the blank were mostly more negative than the measured ones.", "threshold_shift_of_all_cells_V": {"mean": 0.185, "standard_error": 0.071, "cells": 127, "mean_from_the_stack_with_no_layer": 0.453}, "r2SCAN": {"vacuum_step_hafnia_less_silica_eV": -2.54, "slab_gap_eV": 2.981, "highest_filled_state_shares": {"O": 0.95, "Si": 0.03, "Hf": 0.0, "Ga": 0.02, "W": 0.0}, "lowest_empty_state_shares": {"O": 0.38, "Si": 0.01, "Hf": 0.02, "Ga": 0.03, "W": 0.57}, "threshold_shift_V": 0.922, "largest_force_left_eV_per_angstrom": 0.096, "dopants": {"Ga": {"effective_coordination_number": 4.03, "oxygen_bond_angstrom": 1.85, "share_of_its_oxygens_on_Si": 0.39, "share_of_its_oxygens_on_Hf": 0.43}, "W": {"effective_coordination_number": 4.53, "oxygen_bond_angstrom": 1.84, "share_of_its_oxygens_on_Si": 0.3, "share_of_its_oxygens_on_Hf": 0.3}}, "Si_O_Si_bridges": 42, "oxygens_on_one_Si": 12, "O_O_bonds": 0}, "structure_from_the_learned_potentials": {"cell_angstrom": [10.5, 10.5, 29.0], "elements": "O O O O O O Si Si O Si Si O Si Si O O O Si O O O O O Si O Si O O O O O O Si O O Si Si Si O Si O O O O Si O O O Si O O Si Si Si O Si O O O Si O Si O O O Si O O O Si O O O Hf O Hf O O Hf O O O O O Hf Hf O O O O O O Hf O Hf O O O O Hf O O O O O O Hf Hf Hf Hf O O Hf O O O Hf Hf O O O Hf O O O Hf Hf Hf O Hf O O O Hf Hf O O Hf O O O O O Hf O Ga Ga O O O Ga O O Ga O W O O O O Ga O W O Ga O O", "tags": "01001011010111000000111110000110010111011001010100001110001000111111111121122112221212221211211211112221111212112222212221212222212112111211211111111111111111111111111", "positions_angstrom": [[6.141, 8.973, 7.331], [9.927, 4.102, 11.379], [9.391, 1.949, 9.09], [10.166, 5.298, 6.284], [1.128, 7.758, 9.829], [6.963, 2.756, 8.443], [8.307, 3.206, 9.214], [1.635, 9.641, 12.451], [1.742, 6.793, 5.512], [4.224, 8.987, 10.621], [8.683, 5.002, 6.891], [4.844, 10.226, 14.114], [8.462, 3.947, 11.998], [3.357, 0.122, 14.575], [5.403, 3.307, 6.485], [3.148, 7.397, 7.689], [1.824, 9.548, 8.014], [3.17, 6.574, 6.285], [3.683, 3.306, 8.463], [4.172, 9.455, 9.08], [5.34, 1.857, 12.675], [8.86, 0.063, 11.209], [7.539, 8.358, 12.264], [3.291, 3.682, 10.02], [4.578, 7.413, 10.453], [0.199, 6.823, 6.035], [8.494, 9.266, 6.607], [4.538, 7.1, 5.556], [6.724, 8.22, 5.035], [3.477, 2.55, 11.187], [7.246, 4.603, 16.593], [7.877, 6.436, 6.669], [0.592, 8.653, 8.601], [1.72, 4.055, 10.154], [10.077, 9.801, 9.084], [9.027, 0.385, 9.602], [0.427, 7.257, 11.204], [4.637, 4.406, 15.002], [7.638, 0.006, 8.845], [5.635, 0.277, 12.779], [3.101, 0.431, 16.161], [3.407, 5.007, 6.536], [8.854, 4.558, 8.464], [1.221, 5.993, 11.846], [5.357, 8.448, 5.974], [7.242, 9.793, 16.444], [4.016, 9.436, 6.316], [3.996, 4.025, 13.546], [8.147, 7.855, 5.825], [7.968, 3.675, 6.205], [6.979, 1.038, 6.497], [7.304, 10.127, 7.318], [3.925, 2.628, 12.738], [5.223, 5.99, 9.908], [7.186, 0.261, 13.14], [4.506, 4.257, 7.452], [0.11, 7.644, 7.437], [5.345, 5.358, 8.365], [5.298, 9.903, 11.458], [3.329, 9.028, 7.764], [9.567, 7.525, 5.057], [6.842, 2.643, 6.833], [7.705, 3.327, 10.724], [9.11, 9.504, 13.958], [4.045, 8.398, 16.414], [8.255, 9.75, 12.482], [4.216, 4.895, 10.566], [9.071, 5.64, 18.139], [6.738, 6.05, 10.339], [0.991, 4.415, 11.569], [0.528, 8.48, 12.284], [2.845, 9.316, 11.418], [10.429, 3.621, 23.963], [3.334, 9.304, 17.927], [8.447, 2.883, 13.274], [10.427, 10.311, 22.438], [5.177, 9.193, 22.15], [7.072, 5.304, 20.144], [5.232, 6.547, 19.783], [5.177, 6.471, 21.951], [5.178, 3.941, 22.141], [6.925, 3.622, 23.96], [3.563, 2.588, 19.466], [8.677, 9.196, 22.145], [5.219, 1.28, 19.779], [6.927, 5.06, 22.431], [10.43, 6.427, 23.903], [10.425, 1.178, 23.914], [6.874, 2.6, 20.143], [1.676, 9.191, 22.146], [10.392, 5.326, 20.307], [3.385, 5.399, 20.253], [1.676, 7.719, 23.534], [3.359, 0.182, 20.287], [3.278, 4.163, 18.198], [8.678, 3.946, 22.149], [6.878, 0.041, 20.338], [1.655, 5.404, 18.305], [3.755, 3.858, 16.269], [6.925, 9.162, 18.757], [5.185, 1.22, 21.953], [8.677, 6.474, 21.948], [3.424, 8.867, 23.965], [5.15, 10.213, 18.427], [3.64, 7.854, 19.489], [10.484, 7.865, 20.111], [6.931, 3.966, 18.519], [1.677, 2.472, 23.539], [8.743, 6.772, 19.865], [5.176, 7.72, 23.537], [1.512, 2.851, 17.917], [8.447, 0.361, 18.426], [10.429, 5.058, 22.431], [3.428, 6.425, 23.907], [1.682, 6.468, 21.949], [10.425, 8.868, 23.962], [3.427, 10.305, 22.436], [10.424, 9.354, 18.64], [6.926, 6.428, 23.906], [6.928, 8.869, 23.963], [8.678, 1.226, 21.954], [1.778, 1.48, 19.844], [1.679, 3.939, 22.145], [3.056, 1.587, 13.768], [3.428, 3.619, 23.962], [3.428, 5.057, 22.432], [8.676, 7.724, 23.533], [5.179, 2.474, 23.536], [3.43, 1.177, 23.906], [8.699, 1.645, 19.951], [1.673, 1.219, 21.956], [6.941, 7.834, 20.259], [5.95, 7.449, 18.039], [6.927, 10.312, 22.438], [10.472, 4.146, 18.688], [10.439, 0.125, 20.248], [5.118, 4.956, 18.438], [8.678, 2.473, 23.54], [0.074, 2.662, 20.107], [9.243, 4.68, 15.206], [6.932, 1.179, 23.914], [1.55, 8.244, 18.209], [6.054, 2.142, 17.843], [1.813, 6.835, 19.78], [6.056, 3.52, 14.77], [7.814, 6.722, 11.588], [5.506, 7.315, 16.211], [4.966, 5.949, 15.169], [0.545, 1.802, 15.22], [7.853, 5.24, 12.737], [1.558, 1.446, 16.615], [0.934, 0.584, 12.29], [9.978, 9.838, 16.58], [7.311, 1.05, 17.062], [2.254, 9.611, 13.985], [7.883, 3.518, 14.929], [9.433, 6.909, 10.839], [7.357, 7.426, 15.713], [8.708, 8.246, 18.343], [9.766, 7.376, 15.79], [1.089, 1.906, 13.512], [8.78, 3.042, 18.391], [8.804, 8.888, 15.632], [1.549, 0.291, 18.163], [8.528, 6.03, 16.356], [1.457, 3.523, 12.824], [8.222, 2.035, 15.823]]}, "structure_after_r2SCAN": {"cell_angstrom": [10.5, 10.5, 29.0], "elements": "O O O O O O Si Si O Si Si O Si Si O O O Si O O O O O Si O Si O O O O O O Si O O Si Si Si O Si O O O O Si O O O Si O O Si Si Si O Si O O O Si O Si O O O Si O O O Si O O O Hf O Hf O O Hf O O O O O Hf Hf O O O O O O Hf O Hf O O O O Hf O O O O O O Hf Hf Hf Hf O O Hf O O O Hf Hf O O O Hf O O O Hf Hf Hf O Hf O O O Hf Hf O O Hf O O O O O Hf O Ga Ga O O O Ga O O Ga O W O O O O Ga O W O Ga O O", "tags": "01001011010111000000111110000110010111011001010100001110001000111111111121122112221212221211211211112221111212112222212221212222212112111211211111111111111111111111111", "positions_angstrom": [[6.141, 8.973, 7.331], [10.059, 4.096, 11.241], [9.391, 1.949, 9.09], [10.166, 5.298, 6.284], [1.192, 7.772, 9.81], [6.963, 2.756, 8.443], [8.317, 3.201, 9.189], [1.747, 9.591, 12.434], [1.742, 6.793, 5.512], [4.32, 8.92, 10.582], [8.683, 5.002, 6.891], [4.972, 10.05, 13.923], [8.64, 3.872, 11.919], [3.546, 0.04, 14.428], [5.403, 3.307, 6.485], [3.148, 7.397, 7.689], [1.824, 9.548, 8.014], [3.17, 6.574, 6.285], [3.683, 3.306, 8.463], [4.172, 9.455, 9.08], [5.54, 1.72, 12.514], [8.92, 0.081, 11.185], [7.807, 8.273, 12.348], [3.387, 3.639, 10.025], [4.599, 7.343, 10.398], [0.199, 6.823, 6.035], [8.494, 9.266, 6.607], [4.538, 7.1, 5.556], [6.724, 8.22, 5.035], [3.572, 2.458, 11.137], [7.684, 4.633, 16.383], [7.877, 6.436, 6.669], [0.592, 8.653, 8.601], [1.842, 4.062, 10.146], [10.077, 9.801, 9.084], [9.035, 0.391, 9.578], [0.518, 7.225, 11.172], [5.028, 4.347, 14.832], [7.638, 0.006, 8.845], [5.815, 0.14, 12.654], [3.477, 0.391, 16.02], [3.407, 5.007, 6.536], [8.854, 4.558, 8.464], [1.328, 5.986, 11.828], [5.357, 8.448, 5.974], [7.69, 9.754, 16.296], [4.016, 9.436, 6.316], [4.294, 3.919, 13.437], [8.147, 7.855, 5.825], [7.968, 3.675, 6.205], [6.979, 1.038, 6.497], [7.304, 10.127, 7.318], [4.159, 2.524, 12.633], [5.292, 5.934, 9.92], [7.325, 0.139, 13.161], [4.506, 4.257, 7.452], [0.11, 7.644, 7.437], [5.345, 5.358, 8.365], [5.513, 9.757, 11.337], [3.329, 9.028, 7.764], [9.567, 7.525, 5.057], [6.842, 2.643, 6.833], [7.758, 3.32, 10.711], [9.445, 9.614, 13.845], [4.534, 8.37, 16.241], [8.444, 9.716, 12.465], [4.354, 4.798, 10.609], [9.58, 5.649, 17.912], [6.794, 6.021, 10.402], [1.106, 4.415, 11.541], [0.637, 8.438, 12.26], [3.007, 9.267, 11.472], [10.948, 3.658, 23.753], [3.83, 9.308, 17.719], [8.788, 2.758, 13.13], [10.947, 10.348, 22.227], [5.697, 9.23, 21.94], [7.596, 5.313, 19.934], [5.74, 6.559, 19.573], [5.696, 6.508, 21.741], [5.698, 3.978, 21.931], [7.445, 3.659, 23.75], [4.075, 2.596, 19.286], [9.197, 9.233, 21.934], [5.728, 1.289, 19.573], [7.447, 5.097, 22.221], [10.949, 6.464, 23.692], [10.945, 1.215, 23.704], [7.374, 2.619, 19.943], [2.196, 9.228, 21.936], [10.897, 5.35, 20.102], [3.892, 5.418, 20.058], [2.196, 7.756, 23.324], [3.867, 0.196, 20.086], [3.773, 4.174, 18.033], [9.198, 3.983, 21.938], [7.39, 0.056, 20.132], [2.16, 5.422, 18.12], [4.188, 3.816, 16.128], [7.415, 9.163, 18.553], [5.705, 1.257, 21.743], [9.197, 6.51, 21.738], [3.944, 8.904, 23.755], [5.647, 10.22, 18.223], [4.144, 7.86, 19.291], [10.982, 7.883, 19.905], [7.426, 3.971, 18.315], [2.197, 2.509, 23.329], [9.244, 6.781, 19.644], [5.696, 7.757, 23.327], [2.013, 2.858, 17.764], [8.931, 0.377, 18.218], [10.949, 5.095, 22.221], [3.948, 6.461, 23.696], [2.201, 6.505, 21.738], [10.945, 8.905, 23.751], [3.947, 10.342, 22.226], [10.916, 9.366, 18.448], [7.446, 6.465, 23.695], [7.447, 8.906, 23.753], [9.198, 1.263, 21.743], [2.284, 1.507, 19.652], [2.199, 3.976, 21.934], [3.257, 1.51, 13.645], [3.948, 3.656, 23.752], [3.948, 5.094, 22.222], [9.196, 7.76, 23.323], [5.698, 2.511, 23.325], [3.95, 1.214, 23.696], [9.204, 1.661, 19.738], [2.193, 1.256, 21.746], [7.446, 7.845, 20.06], [6.441, 7.437, 17.842], [7.447, 10.348, 22.228], [10.975, 4.159, 18.491], [10.919, 0.144, 20.058], [5.618, 4.951, 18.261], [9.197, 2.51, 23.33], [0.579, 2.687, 19.92], [9.678, 4.618, 15.001], [7.451, 1.216, 23.704], [2.05, 8.263, 18.014], [6.537, 2.141, 17.664], [2.314, 6.856, 19.57], [6.426, 3.443, 14.639], [7.944, 6.644, 11.603], [5.975, 7.261, 16.009], [5.374, 5.892, 14.992], [0.872, 1.831, 15.173], [8.044, 5.121, 12.759], [1.971, 1.452, 16.477], [1.071, 0.541, 12.237], [10.461, 9.804, 16.394], [7.755, 1.023, 16.861], [2.339, 9.58, 13.985], [8.262, 3.509, 14.756], [9.533, 6.842, 10.8], [7.821, 7.396, 15.541], [9.2, 8.25, 18.138], [10.224, 7.361, 15.518], [1.269, 1.886, 13.42], [9.28, 3.067, 18.207], [9.247, 8.874, 15.478], [2.002, 0.305, 18.016], [9.034, 6.002, 16.118], [1.559, 3.536, 12.803], [8.639, 2.033, 15.65]]}, "run_times": ["melt and quench of 2 cells with the learned potential PET-MAD, 64 runs (167 atoms): 2,090 to 6,713 s each on 4 vCPUs (AMD EPYC, Intel Xeon).", "r²SCAN relaxation, 127 runs (167 atoms): 114 to 1,337 s each on 16 vCPUs (AMD EPYC, Intel Xeon).", "HSE06 single point, 4 runs (167 atoms): 432 to 1,443 s each on 16 vCPUs (AMD EPYC, Intel Xeon)."]}